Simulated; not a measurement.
{"formula": "Nd2TeS2", "space_group": "P-3m1", "property": "large polarons", "method": {"name": "r²SCAN+rVV10, by Fröhlich's model and Feynman's solution of it, from the band masses, the Born charges and the vibrations at Γ, with the response to a field in r²SCAN", "program": "our DFT code", "known_error": "In our tests on six simple semiconductors and halides, the electrons' coupling lay within 20% of the value that follows from measurements in five (listed by Devreese, arXiv:cond-mat/0004497) and was half of it in CuCl (whose measured phonon we took from memory), and holes, edges of d or f bands and compounds of Pb, Bi or Po weren't tested; none of those tests used our PAW files with 4f in the core."}, "notes": ["Spin–orbit coupling is left out. Where an edge is made of the levels of Te, other than s levels, it can change that carrier's mass severalfold, and the other values change with the mass.", "With 4f held in the core, the band edges are those of the other electrons, and the real crystal may have a 4f level between them.", "Masses are in electron masses, at the polar phonons' energy from each band edge, and α is the Fröhlich coupling. The model leaves out short-range forces, which can trap a carrier whatever its α.", "The remaining notes are on the crystal's structure and ground state.", "Nd is calculated as trivalent, with its 4f electrons held in the core, so their moment and levels are left out. Its PAW file is pslibrary's, regenerated with an added f projector that was set by agreement with VASP.", "The gap in r²SCAN+rVV10 is typically 20 to 30% too narrow, by our tests.", "The ground state's values with spin–orbit coupling are our DFT code's without it, plus the changes that VASP finds in r²SCAN, since our DFT code can't add it with our PAW files that hold 4f electrons in the core."], "structure": {"cell": {"a": 4.629, "c": 7.744}, "sites": [["Nd", "2d", "1/3", "2/3", 0.2662], ["Te", "1a", 0, 0, 0], ["S", "2d", "1/3", "2/3", 0.6353]], "relaxed_in": "r²SCAN+rVV10", "starting_structure": "a measured one from the Crystallography Open Database"}, "values": {"electron_frohlich_coupling": 1.26, "electron_polaron_binding_meV": 36, "electron_polaron_mass_m_e": 0.67, "hole_frohlich_coupling": 1.17, "hole_polaron_binding_meV": 33, "hole_polaron_mass_m_e": 0.57, "mean_longitudinal_polar_phonon_meV": 28}, "ground_state": {"method": "r²SCAN+rVV10", "program": "our DFT code", "energy_above_hull_meV_per_atom": 2, "magnetic_order_without_4f_moments": "none"}, "notes_on_the_results": {"notes": ["ε∞ is 7.08 and ε₀ is 15.2, and 1/ε∞ − 1/ε₀, as a mean over directions, is 0.0753. The longitudinal polar modes that screen most lie between 13 and 38 meV.", "Electrons, at K: the conductivity mass is 0.53, and α uses ⟨√m⟩² = 0.54. Summed over the polar modes, α is 1.26, and with a mean phonon of 28 meV the length √(ħ/2mω) is 15.9 Å. The polaron is bound by 35.5 meV, and its mass is 0.67.", "Holes, at Γ: the conductivity mass is 0.46, and α uses ⟨√m⟩² = 0.47. Summed over the polar modes, α is 1.17, and with a mean phonon of 28 meV the length √(ħ/2mω) is 17.1 Å. The polaron is bound by 33.1 meV, and its mass is 0.57."]}, "run_times": {"this_property": ["Our DFT code, r²SCAN+rVV10 finite-difference Γ-point phonons with their ground state (5 atoms, 144 k-points): 49 s on 16 vCPUs (AMD EPYC).", "Our DFT code, r²SCAN DFPT permittivity and Born charges with their ground state (5 atoms, 144 k-points, 144-point k-mesh for the field's response in a reduced basis, 864-point k-mesh for the sum of the electric susceptibility): 1.8 min on 4 vCPUs (AMD EPYC).", "Our DFT code, r²SCAN+rVV10 single point with band energies, 3 runs (5 atoms, 75 k-points): from 4 s (bands at 1 k-point) to 16 s (bands at 56 k-points) on 4 vCPUs, summing to 36 s.", "Together these used 23 vCPU-minutes."]}}